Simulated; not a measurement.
{"formula": "K2CeAlSi4O12", "space_group": "C2/c", "property": "relaxed structure and formation energy", "method": {"name": "r²SCAN+U (U = 1 eV on Ce)", "program": "dft", "known_error": "On oxides and halides of Ce and uranium in our tests, it missed measured formation enthalpies by 0.04 eV per atom on average."}, "notes": ["A learned potential took the relaxation's first steps, and DFT finished it. No distortion of lower symmetry was looked for, except any that an order of spins or orbitals brings, so the crystal may be unstable against one.", "The hull is built from a list of measured and predicted phases of these elements, in the same method. Most of those were relaxed by a learned potential and then loosely by DFT, which in a few left the potential's cell as it was.", "The energies of the metals with a U, and of O₂, F₂ and Cl₂, each have a shift that is fitted to measured formation enthalpies.", "A label such as K1 counts that element's sites, in the structure's order.", "Our list of phases has no other structure of this formula, so none was compared.", "The electrons with a U may settle in several states, and this is the lowest that a search found in this cell. The moment on Ce is the spin alone, without the orbital moment, which opposes the spin and is usually larger.", "In our tests on UO₂, CeO₂ and CeF₃, the gap in r²SCAN+U was about 1 to 3 eV too narrow (against the measured gaps in Chen and Kaltsoyannis, J. Phys. Chem. C 126, 11426, 2022; Lukens et al., Chemical Science, 2023; and Itoh et al., Journal of Luminescence, 2009).", "r²SCAN+U can choose the wrong magnetic order, or give one to a crystal that really has none."], "caution": "Some of these results are doubtful; see the notes after them.", "values": {"formation_energy_eV_per_atom": -3.187, "energy_above_hull_meV_per_atom": 0, "band_gap_eV": 2.03, "gap_is_direct": true, "least_direct_gap_eV": 2.03, "density_g_per_cm3": 2.96, "volume_Å3_per_atom": 15.44, "magnetic_order": "ferromagnetic", "kind_of_order_is_decided_in_this_method": false, "net_moment_μB_per_formula_unit": 1.0, "dimensions_of_bonding": 3, "is_polar": false, "nearest_neighbours_Å": {"Si–O": 1.6, "Al–O": 1.73, "Ce–O": 2.35, "K–O": 2.76}, "neighbours": {"K1": "8 O at 2.76 to 3.51 Å [2 more O at 3.66 to 3.72 Å]", "K2": "9 O at 2.80 to 3.49 Å [2 more O at 3.67 to 3.78 Å]", "Ce": "7 O at 2.35 to 2.77 Å [distorted CeO₇ pentagonal bipyramid]", "Al": "4 O (1 at 1.73, 2 at 1.74 and 1 at 1.76 Å) [AlO₄ tetrahedron, angles 107 to 115°]", "Si1, Si2, Si3 and Si4": "4 O at 1.60 to 1.66 Å [SiO₄ tetrahedron, angles 104 to 117°]", "O1 and O2": "1 Si at 1.61 Å, 1 Al at 1.74 Å (Si–O–Al 129 to 136°) and 1 K at 2.90 to 2.95 Å", "O3": "1 Si at 1.61 Å, 1 Al at 1.73 Å (Si–O–Al 144°) and 2 K at 3.04 and 3.30 Å", "O4": "2 Si at 1.63 and 1.64 Å (145° apart) and 3 K (1 at 3.01, 1 at 3.49 and 1 at 3.51 Å)", "O5": "2 Si at 1.63 and 1.66 Å (135° apart) and 1 K at 2.76 Å", "O6": "2 Si at 1.63 and 1.64 Å (129° apart) and 1 K at 3.45 Å", "O7": "1 Si at 1.63 Å, 1 Al at 1.76 Å (Si–O–Al 137°), 1 Ce at 2.77 Å and 1 K at 3.41 Å", "O8": "2 Si at 1.63 and 1.66 Å (140° apart) and 2 K at 3.14 and 3.27 Å", "O9 and O11": "1 Si at 1.60 Å, 1 Ce at 2.35 to 2.36 Å and 2 K at 2.85 to 3.12 Å", "O10": "1 Si at 1.60 Å and 2 Ce at 2.44 and 2.54 Å", "O12": "1 Si at 1.61 Å, 2 Ce at 2.37 and 2.46 Å and 1 K at 2.80 Å"}, "shortest_distances_of_other_pairs_Å": {"Si–Si": 2.95, "Al–Si": 3.03, "Ce–Si": 3.27, "K–Si": 3.49, "K–Al": 3.53, "Ce–Ce": 3.84}, "lowest_mixture_of_other_formulas": [{"formula": "KAlSi3O8", "space_group": "P-1", "share_of_atoms": 0.542, "formation_energy_eV_per_atom": -3.138, "structure_is_from": "the Materials Project"}, {"formula": "K3CeSi2O7", "space_group": "P6_3/mcm", "share_of_atoms": 0.217, "formation_energy_eV_per_atom": -2.982, "structure_is_by_analogy": true}, {"formula": "Ce2Si2O7", "space_group": "P4_1", "share_of_atoms": 0.183, "formation_energy_eV_per_atom": -3.567}, {"formula": "KAlSiO4", "space_group": "P31c", "share_of_atoms": 0.058, "formation_energy_eV_per_atom": -3.109, "structure_is_from": "the Materials Project"}], "energy_above_that_mixture_meV_per_atom": -6}, "structure": {"cell": {"a": 26.852, "b": 7.381, "c": 14.95, "beta": 123.52}, "sites": [["K", "8f", 0.039, 0.2352, 0.4674], ["K", "8f", 0.1929, 0.0056, 0.9736], ["Ce", "8f", 0.2305, 0.2094, 0.7509], ["Al", "8f", 0.0714, 0.1848, 0.7294], ["Si", "8f", 0.0606, 0.2637, 0.9219], ["Si", "8f", 0.1174, 0.149, 0.1597], ["Si", "8f", 0.1577, 0.4818, 0.2915], ["Si", "8f", 0.162, 0.4655, 0.5025], ["O", "8f", 0.0091, 0.2997, 0.6272], ["O", "8f", 0.0719, 0.1452, 0.8444], ["O", "8f", 0.0749, 0.0198, 0.1763], ["O", "8f", 0.0887, 0.1426, 0.0307], ["O", "8f", 0.0926, 0.4611, 0.948], ["O", "8f", 0.1096, 0.3565, 0.1897], ["O", "8f", 0.1362, 0.3079, 0.7676], ["O", "8f", 0.1654, 0.4, 0.3997], ["O", "8f", 0.168, 0.2862, 0.5685], ["O", "8f", 0.1864, 0.0904, 0.2264], ["O", "8f", 0.2094, 0.3752, 0.0665], ["O", "8f", 0.2216, 0.4847, 0.3056]], "relaxed_in": "r²SCAN+U (U = 1 eV on Ce)", "before_relaxation": {"source": "a calculated one from the Materials Project", "space_group": "C2/c", "cell": {"a": 27.149, "b": 7.462, "c": 15.106, "beta": 123.53}, "sites": [["K", "8f", 0.0373, 0.2419, 0.4631], ["K", "8f", 0.1931, 0.0028, 0.9743], ["Ce", "8f", 0.2309, 0.2125, 0.7506], ["Al", "8f", 0.0712, 0.1886, 0.7286], ["Si", "8f", 0.0614, 0.2626, 0.9221], ["Si", "8f", 0.1175, 0.1436, 0.1589], ["Si", "8f", 0.1575, 0.4787, 0.2904], ["Si", "8f", 0.1634, 0.4681, 0.504], ["O", "8f", 0.0082, 0.302, 0.6279], ["O", "8f", 0.0731, 0.1465, 0.8446], ["O", "8f", 0.0751, 0.015, 0.1757], ["O", "8f", 0.088, 0.1386, 0.0295], ["O", "8f", 0.0942, 0.459, 0.9513], ["O", "8f", 0.1098, 0.3497, 0.1907], ["O", "8f", 0.1352, 0.3127, 0.7639], ["O", "8f", 0.1656, 0.402, 0.3998], ["O", "8f", 0.17, 0.2886, 0.5701], ["O", "8f", 0.1863, 0.085, 0.2234], ["O", "8f", 0.2111, 0.3735, 0.0682], ["O", "8f", 0.2211, 0.4817, 0.3036]]}}, "notes_on_the_results": {"notes": ["The lowest orders that were compared lie within 1 meV per magnetic atom of each other, so in this method the crystal would order only below about 10 K, if at all, unless other pairs of spins couple more strongly.", "Through its 7 O, Ce shares edges with 2 Ce and 1 Si, and corners with 1 Al and 5 Si. Through its 4 O, Al shares corners with 1 Ce and 4 Si. Through its 4 O, each Si shares an edge with 0 to 1 Ce, and corners with 0 to 2 Ce, 0 to 2 Al and 2 Si (Si–O–Si 129 to 145°). That count leaves out K.", "The formation energy is relative to bcc K, Ce's fitted energy, fcc Al, diamond Si and O₂'s fitted energy.", "The relaxed crystal is itself among the listed phases, one from the Materials Project, and the Materials Project or the COD lists a sample in its space group.", "The magnetic order is undecided, since the lowest states are too close to rank with confidence.", "Occupations of the f shells' natural orbitals, out of 1 for each spin, with U = 1 eV on Ce: Ce, majority 1.00, 0.04, 0.02 × 3, 0.01 × 2 and minority 0.03, 0.02 × 2, 0.01 × 3, 0.00.", "The band gap is direct, at Γ. Both edges of the gap belong to the majority spin. The valence bands are as high at the zone-boundary point k = (1, 0, 0), to within 0.01 eV. Here k is in the reciprocal axes of the conventional cell."]}, "run_times": {"relaxation_and_ground_state": ["The learned potential PET-MAD, first guess at the structure, which DFT may not use (80 atoms): 31 s on 4 vCPUs (AMD EPYC).", "r²SCAN+U single point, 21 runs: from 53 s (80 atoms, 9 k-points, spin-polarised, light settings) to 32 min (80 atoms, 40 k-points, spin-polarised) on 16 vCPUs (AMD EPYC), summing to 92 min.", "r²SCAN+U search for the lowest filling of the orbitals, 2 runs (80 atoms, 3 k-points, spin-polarised, light settings): 66 s to 5.8 min each on 16 vCPUs (AMD EPYC).", "r²SCAN+U relaxation (80 atoms, 9 k-points, spin-polarised, 9 steps): 12 min on 16 vCPUs (AMD EPYC).", "r²SCAN+U single point with band energies, 2 runs (80 atoms, 40 k-points, spin-polarised): 5.3 min (bands at 12 k-points) and 8.3 min (bands at 33 k-points) on 16 vCPUs (AMD EPYC).", "Together these used 33 vCPU-hours."]}}